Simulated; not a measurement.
{"formula": "Mg2Ag3Au2", "space_group": "C2/m", "property": "Mössbauer parameters", "of": {"nucleus": "197Au"}, "method": {"name": "r²SCAN", "program": "dft", "known_error": "Those of linear gold(I) were 11 to 38% too small, and those of square-planar gold(III) up to 1.9 mm/s off, most of all where the measured one is near zero."}, "notes": ["Spin–orbit coupling is left out, which can move the gradients at and beside Au. In our tests it moved some heavy elements' by next to nothing, and Bi's in Bi₂Se₃ by over half.", "The line was fitted to shifts from −1.47 to +2.45 mm/s, so one outside that range may be further off."], "values": {"sites": {"Au": {"isomer_shift_mm_per_s": null, "quadrupole_splitting_mm_per_s": 0.65, "Vzz_1e21_V_per_m2": 5.74, "asymmetry": 0.61, "Vzz_axis": "at 52° to its shortest bond (to Mg)"}}}, "structure": {"cell": {"a": 8.925, "b": 4.181, "c": 6.669, "beta": 101.39}, "sites": [["Mg", "4i", 0.2925, 0, 0.843], ["Ag", "2a", 0, 0, 0], ["Ag", "4i", 0.1377, 0, 0.4295], ["Au", "4i", 0.414, 0, 0.2667]], "relaxed_in": "r²SCAN", "starting_structure": "a calculated one from the Alexandria database"}, "ground_state": {"method": "r²SCAN", "program": "dft", "energy_above_hull_meV_per_atom": 58, "magnetic_order": "none"}, "notes_on_the_results": {"notes": ["The parameters are for atoms at rest. Velocities are for the γ ray of 77.3 keV. The splitting has the sign of eQVzz, for the ground level's tabulated quadrupole moment Q of +547 mb (Stone, IAEA, INDC(NDS)-0833, 2021).", "At Au the isomer shift comes out as +3.08 mm/s.", "At Au, a coarser mesh of k-points changes the quadrupole splitting by 0.04 mm/s.", "By Löwdin's projections in the DFT code, Au's d orbitals hold 9.81 electrons, and dxy + dx²−y² − (dxz + dyz)/2 − dz² is 0.00, with z along the axis of Vzz. These counts move charge from anions to cations, so they compare only between sites with like neighbours, and to about 0.03 electron. A positive imbalance makes Vzz more positive, but uneven p orbitals, which aren't counted, often outweigh it.", "The isomer shift is against a source in Pt, from the density at the nucleus by a straight line that is fitted to the measured shifts of 12 sites. It misses those by nearly a fifth of their range, so the shift isn't given as a value."]}, "run_times": {"this_property": ["r²SCAN single point with electric field gradients (7 atoms, 3,520 k-points): 49 s on 16 vCPUs (Intel Xeon).", "r²SCAN single point with electric field gradients on a coarser k-mesh as a check (7 atoms, 1,600 k-points): 3.1 min on 4 vCPUs (Intel Xeon).", "r²SCAN single point (7 atoms, 784 k-points): 13 s on 16 vCPUs (AMD EPYC).", "Together these used 29 vCPU-minutes."]}}